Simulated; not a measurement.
{"series": "Adatoms on Pt(111) with a quarter monolayer of O", "what_changes": "the adatom", "about": "These values are gathered from the members' own records, and the series may have further members that aren't given here. A pair of members is compared in the methods that have both. The methods disagree on it if two put it in opposite orders, each by more than any stated margin, and it's otherwise too close to tell if one is within that margin. Signs are counted likewise. A percentage is null where the mean size is within the margin. Agreement between methods doesn't show that they're right.", "quantities": [{"quantity": "adsorption energy, in eV", "methods_and_checks": ["Plane-wave PAW in the DFT code. Sites and paths were searched on a learned potential that was corrected to each member's first method, and were converged in every semilocal one, while any hybrid's values are single points. An adsorption energy is from the clean slab and the free atom, and is negative where the atom binds. Against 26 measured adsorption energies of metal atoms, nearly all on metals, r²SCAN+rVV10's median error is 26% (0.53 eV; always guessing the measured median gives 15%), and it binds too strongly in 21. That misses our mark of 10%."], "members": [{"member": "Co", "note": "Its own record lists a doubt, and the adatom is only metastable on the surface. A rearranged structure has an adsorption energy of -4.72 eV in r²SCAN+rVV10.", "r²SCAN+rVV10": -4.613, "PBEsol": -5.647, "RPBE": -4.596}, {"member": "Cu", "note": "Its own record lists a doubt.", "r²SCAN+rVV10": -3.221, "PBEsol": -3.082, "RPBE": -2.287}, {"member": "Mo", "note": "Its own record lists a doubt, and the adatom is only metastable on the surface. A rearranged structure has an adsorption energy of -8.60 eV in r²SCAN+rVV10.", "r²SCAN+rVV10": -3.065, "PBEsol": -3.447, "RPBE": -2.578}, {"member": "Ru", "note": "Its own record lists a doubt, and the adatom is only metastable on the surface. A rearranged structure has an adsorption energy of -6.51 eV in r²SCAN+rVV10.", "r²SCAN+rVV10": -4.94, "PBEsol": -5.734}, {"member": "W", "note": "Its own record lists a doubt, and the adatom is only metastable on the surface. A rearranged structure has an adsorption energy of -11.14 eV in r²SCAN+rVV10.", "r²SCAN+rVV10": -4.795, "RPBE": -4.438}, {"member": "Pt", "note": "Its own record lists a doubt, and the adatom is only metastable on the surface. A rearranged structure has an adsorption energy of -4.85 eV in r²SCAN+rVV10.", "r²SCAN+rVV10": -4.253, "PBEsol": -4.526, "RPBE": -3.378}], "agreement": {"margin": 0.02, "all methods": {"on_each_member's_sign": {"agree": 6, "disagree": 0}, "on_each_pair's_order": {"agree": 12, "disagree": 2}}, "PBEsol against r²SCAN+rVV10": {"on_each_member's_sign": {"agree": 5, "disagree": 0}, "on_each_pair's_order": {"agree": 9, "disagree": 1}, "mean_difference": -0.469, "mean_absolute_difference_as_percent_of_the_mean_size": 13.0, "mean_absolute_difference_in_changes_between_members_as_percent_of_their_mean_size": 55.8}, "RPBE against r²SCAN+rVV10": {"on_each_member's_sign": {"agree": 5, "disagree": 0}, "on_each_pair's_order": {"agree": 8, "disagree": 2}, "mean_difference": 0.534, "mean_absolute_difference_as_percent_of_the_mean_size": 13.4, "mean_absolute_difference_in_changes_between_members_as_percent_of_their_mean_size": 48.5}}}, {"quantity": "barrier for hopping, in the easiest direction, in eV", "methods_and_checks": ["Plane-wave PAW in the DFT code. Sites and paths were searched on a learned potential that was corrected to each member's first method, and were converged in every semilocal one, while any hybrid's values are single points. A barrier for hopping is the highest saddle on the lowest route that was found from the adatom's lowest site to a copy of it, less that site's energy. On flat faces, mostly of metals, r²SCAN+rVV10's barriers have a median error of 26% against 87 measurements, which misses our mark of 20%. No strained, capped, alloyed or partly covered metal was among them."], "members": [{"member": "Cu", "note": "Its own record lists a doubt.", "r²SCAN+rVV10": 0.246, "PBEsol": 0.252, "RPBE": 0.26}, {"member": "Pt", "note": "Its own record lists a doubt, and the adatom is only metastable on the surface. A rearranged structure has an adsorption energy of -4.85 eV in r²SCAN+rVV10.", "r²SCAN+rVV10": 0.728, "PBEsol": 0.719, "RPBE": 0.747}], "agreement": {"margin": 0.02, "all methods": {"on_each_member's_sign": {"agree": 2, "disagree": 0}, "on_each_pair's_order": {"agree": 1, "disagree": 0}}, "PBEsol against r²SCAN+rVV10": {"on_each_member's_sign": {"agree": 2, "disagree": 0}, "on_each_pair's_order": {"agree": 1, "disagree": 0}, "mean_difference": -0.0015, "mean_absolute_difference_as_percent_of_the_mean_size": 1.5, "mean_absolute_difference_in_changes_between_members_as_percent_of_their_mean_size": 3.1}, "RPBE against r²SCAN+rVV10": {"on_each_member's_sign": {"agree": 2, "disagree": 0}, "on_each_pair's_order": {"agree": 1, "disagree": 0}, "mean_difference": 0.0165, "mean_absolute_difference_as_percent_of_the_mean_size": 3.4, "mean_absolute_difference_in_changes_between_members_as_percent_of_their_mean_size": 1.0}}}]}